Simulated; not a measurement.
{"formula": "Ra2CePtO6", "space_group": "Fm-3m", "property": "electric field gradients and quadrupole couplings", "method": {"name": "r²SCAN", "program": "dft", "known_error": "In our tests on 74 crystals, 83 quadrupole couplings of various elements lay typically 10% from the measured ones, and within 25% four times in five, though small ones can be far off."}, "notes": ["The gradients are for atoms at rest. Vzz is the tensor's principal value of largest size. A coupling is the size of eQVzz/h, for the isotope's tabulated quadrupole moment Q (Stone, IAEA, INDC(NDS)-0833, 2021).", "Spin–orbit coupling is left out, which can move the gradients at and beside Ce and Pt. In our tests it moved some heavy elements' by next to nothing, and Bi's in Bi₂Se₃ by over half.", "The remaining notes are on the crystal's structure and ground state.", "Nearly all the compounds of Ra from which the hull is built are copies of like elements' compounds, so a missing competing phase is likelier than usual.", "In our tests on compounds of Rh, Ir, Pd, Pt or Au with oxygen or a halogen, the gap in r²SCAN was typically 30 to 50% narrower than HSE06's, which may itself be too wide.", "With spin–orbit coupling a gap in r²SCAN is usually too narrow, so it needn't be nearer the real one than the gap without."], "structure": {"cell": {"a": 8.517}, "sites": [["Ra", "8c", 0.25, 0.25, 0.25], ["Ce", "4a", 0, 0, 0], ["Pt", "4b", 0.5, 0.5, 0.5], ["O", "24e", 0.2615, 0, 0]], "relaxed_in": "r²SCAN", "starting_structure": "a guess, made by putting other elements into another crystal's structure, with its cell estimated from like compounds, by learned potentials and a fit to DFT's volumes"}, "values": {"sites": {"Ra": {"Vzz_1e21_V_per_m2": 0.0}, "Ce": {"Vzz_1e21_V_per_m2": 0.0}, "Pt": {"Vzz_1e21_V_per_m2": 0.0}, "O": {"Vzz_1e21_V_per_m2": 10.5, "asymmetry": 0.0, "Vzz_axis": "along ⟨100⟩ (along its bonds to Ce and Pt)", "isotope": "17O", "quadrupole_coupling_size_MHz": 6.48, "highest_NQR_line_MHz": 1.95}}}, "ground_state": {"method": "r²SCAN", "program": "dft", "energy_above_hull_meV_per_atom": 0, "magnetic_order": "none"}, "notes_on_the_results": {"notes": ["Among the atoms of O, Vzz lies along 3 different directions.", "By Löwdin's projections, O's p orbital along the axis of Vzz holds 1.45 electrons, and the two across it 1.72 each on average. These counts move charge from anions to cations, so they compare only between sites with like neighbours, and to about 0.03 electron. In our tests such counts followed large changes of a gradient, but not always those of about 10%."]}, "run_times": {"this_property": ["r²SCAN single point with electric field gradients (10 atoms, 6×6×6 k-mesh): 18 s on 4 vCPUs (Intel Xeon).", "r²SCAN single point (10 atoms, 6×6×6 k-mesh): 14 s on 4 vCPUs (Intel Xeon).", "Together these used 2.1 vCPU-minutes."]}}